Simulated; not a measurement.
{"formula": "Sr2Pd5Ga5", "space_group": "Pmmm", "property": "optical response and colour of a metal", "method": {"name": "r²SCAN", "program": "dft", "known_error": "In our tests on 21 metals, its reflectance near 633 nm missed the measured one by 4 percentage points in the median, but by 19 to 28 in copper, TiN and AuAl₂, and in an earlier test by 38 in VN."}, "notes": ["The spectrum is that of independent particles, without local fields or spin–orbit coupling. The free electrons' damping isn't calculated, but taken as 0.1 eV. The transitions between bands are smeared by 0.1 eV, and their lifetimes, which would smooth peaks and dips, are left out.", "A reflectance is a flat surface's at normal incidence, and the colour is that of its mirror reflection in daylight. They and ε are means over polarisations. The film is free-standing and has that mean ε, and the sunlight is AM1.5G. The sphere is far smaller than the wavelength, and a value for a range is a mean over photon energy.", "The lowest plasmon is taken as the first energy at which ε₁ rises through zero with an ε₂ under 2, or under 5 if that zero is sharp. The strongest peak of energy loss can lie far higher. Over 8 eV ε₁ often grazes zero, so the plasmon can be many eV wide, and another zero could have counted. Its energy hasn't been tested against measurement."], "structure": {"cell": {"a": 4.223, "b": 5.448, "c": 9.723}, "sites": [["Sr", "1a", 0, 0, 0], ["Sr", "1g", 0, 0.5, 0.5], ["Pd", "1d", 0.5, 0, 0.5], ["Pd", "2q", 0, 0, 0.3106], ["Pd", "2r", 0, 0.5, 0.1675], ["Ga", "1f", 0.5, 0.5, 0], ["Ga", "4v", 0.5, 0.251, 0.26]], "relaxed_in": "r²SCAN", "starting_structure": "a calculated one from the Alexandria database"}, "values": {"unscreened_plasma_energy_of_free_electrons_eV": 4.69, "least_unscreened_plasma_energy_over_polarisations_eV": 4.06, "polarisation_of_plasmon_and_onset": "along a", "lowest_plasmon_eV": 12.91, "interband_onset_eV": null, "reflectance_percent": {"450 nm": 49, "550 nm": 56, "633 nm": 64, "650 nm": 65}, "permittivity_at_633_nm": {"ε1": -8.5, "ε2": 10}, "interband_ε2": {"0.5 eV": 101, "0.75 eV": 63, "1 eV": 32, "1.25 eV": 18, "1.5 eV": 12, "2 eV": 9.8, "3 eV": 7.4, "5 eV": 6.4}, "plasmonic_quality_−ε1/ε2_at_633_nm": 0.82, "colour_CIELAB": {"L*": 80, "a*": 4, "b*": 8, "C*": 8}, "sunlight_absorbed_by_an_opaque_piece_percent": 32, "daylight_through_a_10_nm_film_percent": 40, "width_of_hyperbolic_range_eV": 0.0, "absorption_of_a_small_sphere_in_water_um2_per_um3": {"400 to 700 nm": 28, "700 to 1350 nm": 5.0}, "mean_interband_ε2_from_800_to_2500_nm": 40}, "ground_state": {"method": "r²SCAN", "program": "dft", "energy_above_hull_meV_per_atom": 84, "magnetic_order": "none"}, "notes_on_the_results": {"notes": ["The free electrons' plasma energy is 4.69 eV (5.4 along a, 4.5 along b and 4.1 along c). The plasmon is given for light polarised along a, where the crystal conducts best. That polarisation's ε₁ first rises through zero at 4.53 eV, but with an ε₂ of 4.3 that is too damped to count as a plasmon. With such a loss a zero counts only if its width is under a fifth of its energy, and this one's width is 1.28 eV. The lowest zero that is sharp, or has little loss, is the plasmon at 12.91 eV.", "For light polarised along a, the ε₂ of the transitions between bands is already over 1 at 0.3 eV, the lowest energy that is looked at, so no onset is given. A clear window, in which it stays under 1 just above the plasmon, is looked for only where the plasmon lies under 5 eV.", "At 633 nm, depending on the polarisation, it reflects 67% along a, 61% along b and 65% along c, a contrast of 6 points.", "The absorption of a small sphere of it in water has no strong, clear peak between 0.5 and 5 eV, but rises to 62 μm² per μm³ by 5 eV. The sphere's plasmon needs ε₁ near −3.5 and a small ε₂.", "From 5.46 eV to 6.68 eV, ε₁ is negative for one polarisation and positive for another, and that is the widest of several such stretches. But to count as hyperbolic it has to be larger in size than ε₂ in both, and no such range is 0.05 eV wide. Within that stretch it comes nearest at 5.92 eV, where ε is −0.61 + 4.1i along a, −0.28 + 6.0i along b and 0.56 + 4.7i along c."]}, "run_times": {"this_property": ["r²SCAN single point with independent-particle optics (12 atoms, 240 k-points, 60-point k-mesh for the optics, 190 bands, k·p interpolation between the k-points): 96 s on 4 vCPUs (Intel Xeon)."]}}